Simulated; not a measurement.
{"formula": "Y2CoRuZn", "space_group": "Imm2", "property": "Bader charges", "method": {"name": "r²SCAN, with Bader's analysis of the density", "program": "our DFT code", "known_error": "In our tests on over 100 crystals, our DFT code's and VASP's mean charges of an element differed by 0.01 e in the median, and by about 0.3 e at most, in perchlorates, where our DFT code's match a calculation with all the electrons."}, "notes": ["A Bader charge is not an oxidation state: in a salt it's usually smaller, and in an alloy it also counts how the atoms share the space.", "Our own script averages the atoms' charges, and gives any maximum of the density on a bond between two like atoms of a non-metal or metalloid to those atoms.", "Electrons between the atoms, as in an electride, count as an atom's unless the density has a maximum there.", "The remaining notes are on the crystal's structure and ground state.", "r²SCAN puts the magnetic metals Cr, Fe and Co too low in energy beside many of their compounds, so one that has been made can seem unstable, most of all where that element is among its competing phases.", "r²SCAN can give a metal moments that are too large, or that the real one lacks, and can choose the wrong order."], "caution": "The crystal's structure or ground state is in some doubt; see the notes after the results.", "values": {"mean_charges_e": {"Y": 1.53, "Co": -0.93, "Ru": -1.67, "Zn": -0.47}, "mean_basin_volumes_Å3": {"Y": 16.3, "Co": 19.5, "Ru": 26.0, "Zn": 18.6}}, "structure": {"cell": {"a": 4.326, "b": 8.532, "c": 5.238}, "sites": [["Y", "4d", 0, 0.3033, 0], ["Co", "2a", 0, 0, 0.2501], ["Ru", "2a", 0, 0, 0.7217], ["Zn", "2b", 0, 0.5, 0.4997]], "relaxed_in": "r²SCAN", "starting_structure": "a calculated one from the Open Quantum Materials Database"}, "ground_state": {"method": "r²SCAN", "program": "our DFT code", "energy_above_hull_meV_per_atom": 42, "magnetic_order": "antiferromagnetic", "kind_of_order_is_decided_in_this_method": false}, "notes_on_the_results": {"notes": ["The remaining notes are on the crystal's structure and ground state.", "The magnetic order is undecided, since the lowest states are too close to rank with confidence.", "A non-collinear magnetic order, of which none was calculated, is likely to be lower."]}, "run_times": {"this_property": ["Our DFT code, r²SCAN single point with Bader charges (10 atoms, 512 k-points, spin-polarised): 49 s on 16 vCPUs (AMD EPYC)."]}}